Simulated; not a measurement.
{"formula": "Y3Ru2Ge2", "space_group": "Pbcm", "property": "Bader charges", "method": {"name": "r²SCAN, with Bader's analysis of the density", "program": "our DFT code", "known_error": "In our tests on over 100 crystals, our DFT code's and VASP's mean charges of an element differed by 0.01 e in the median, and by about 0.3 e at most, in perchlorates, where our DFT code's match a calculation with all the electrons."}, "notes": ["Sites are numbered by element in the order of the structure's list, and are given only where an element's atoms differ by 0.05 e or more.", "A Bader charge is not an oxidation state: in a salt it's usually smaller, and in an alloy it also counts how the atoms share the space.", "Our own script averages the atoms' charges, and gives any maximum of the density on a bond between two like atoms of a non-metal or metalloid to those atoms.", "Electrons between the atoms, as in an electride, count as an atom's unless the density has a maximum there."], "values": {"mean_charges_e": {"Y": 1.59, "Ru": -1.35, "Ge": -1.03}, "charges_of_unlike_sites_e": {"Ge1": -0.56, "Ge2": -1.49}, "mean_basin_volumes_Å3": {"Y": 16.2, "Ru": 24.1, "Ge": 23.9}}, "structure": {"cell": {"a": 5.545, "b": 7.695, "c": 13.554}, "sites": [["Y", "4d", 0.1266, 0.2329, 0.25], ["Y", "8e", 0.3495, 0.5971, 0.0994], ["Ru", "8e", 0.1474, 0.5321, 0.5906], ["Ge", "4c", 0.1231, 0.25, 0], ["Ge", "4d", 0.37, 0.8863, 0.25]], "relaxed_in": "r²SCAN", "starting_structure": "a calculated one from the Alexandria database"}, "ground_state": {"method": "r²SCAN", "program": "our DFT code", "energy_above_hull_meV_per_atom": 12, "magnetic_order": "none"}, "run_times": {"this_property": ["Our DFT code, r²SCAN single point with Bader charges (28 atoms, 168 k-points): 79 s on 16 vCPUs (Intel Xeon)."]}}